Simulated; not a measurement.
{"material": "rutile TiO₂ with 4 interstitial H and 1 Ti vacancy in 16 formula units, in the lowest arrangement found, stress-free", "wanted": "its energy against competing phases", "series": ["rutile TiO₂ with n times 4 interstitial H and 1 Ti vacancy, in the lowest arrangement found, stress-free: the share changes"], "method": "Plane-wave PAW DFT in VASP 6.6.1 (a patched build, r10), at 0 K and without spin, in a neutral periodic cell, Ti₁₅H₄O₃₂. It has a cutoff of 600 eV, mostly the GW potentials, a correction for Pulay stress, and 8 k-points, moved a quarter of a step off Γ. The learned potential PET-MAD relaxed a sample of 640 distinct arrangements of the added and missing atoms. It then searched for distortions from 222 shaken starts, and PBEsol relaxed its lowest 7 minima and went on from the lowest. The arrangements had two searches, of which the second and longer favoured symmetric ones, and replaced the first only if PBEsol put it 3 meV per formula unit lower. Each functional relaxed the atoms and the lattice itself, and went on downhill wherever a vibration at Γ was unstable, alone or with a strain, whose stiffness was taken from the learned potential. So only distortions with this cell's period were tried. PBEsol then relaxed the cell again from each minimum of a later search that had been lower, though by under 3 meV per formula unit. Its lowest may have another arrangement of the atoms, and the other functionals went on from that one. Each other phase has its own search and relaxations, in a cell and on a k-mesh of its own. HSE06's energies are for the r²SCAN+rVV10 structures, as PBEsol's on a fine k-mesh plus the hybrid's change from it on a coarse one.", "definitions": "A formula unit is that of the undoped host, TiO₂, with its share of any added or missing atoms. Energies have no zero-point or thermal part, and no surfaces. A cell's framework is the bonds of the cations on Ti's sites, up to 1.3 times each one's mean length. The cell counts as its phase while it keeps most of the ideal framework's bonds, gains few others, and keeps roughly its shape, so it may be tilted, distorted, or rebuilt around a dopant. Coordinations are Hoppe's effective ones.", "known_errors": ["Against measurements, where the first method is judged by marks that were set beforehand.", "The enthalpy from undoped rutile to anatase, brookite and α-PbO₂-type TiO₂, in r²SCAN+rVV10, PBEsol, the LDA and HSE06: 3 changes are off by 169%, 287%, 240% and 305% of their mean size (mark 50%); the sign is right in 0, 0, 0 and 0 of 3 (mark 100%). That misses.", "Every method here puts undoped anatase, brookite and α-PbO₂-type TiO₂ below rutile, though all three are measured to lie above it.", "In four cases, finer k-meshes moved these energies by up to 1.5 meV per formula unit (6% of that difference), and HSE06's by up to 4 meV (1% of that one).", "A doped cell is one arrangement, and not an average over them. So the arrangement, and the cell's shape, can decide the sign of a change, and of a trend with the share.", "The learned potential slightly favours polar forms. Of the first 135 cells that were searched again from another seed, two ended lower, by 1 and 4 meV per formula unit. "], "the anatase phase's energy over the rutile one's, in meV per formula unit": {"r²SCAN+rVV10": 2.6, "PBEsol": -56.6, "LDA": -33.5, "HSE06": -79.9, "methods_agree_on_the_sign": "no"}, "changes": {"from": "rutile TiO₂, stress-free", "the anatase phase's energy over the rutile one's, in meV per formula unit": {"r²SCAN+rVV10": 6.9, "PBEsol": 6.2, "LDA": 1.1, "HSE06": 11.4, "methods_agree_on_the_sign": "too close to tell"}}, "each_phase_in_r²SCAN+rVV10": {"rutile": {"space_group": "P1", "a_b_c_A": [4.602, 4.617, 2.949], "volume_per_formula_unit_A3": 31.33, "mean_bond_A_and_coordination": {"Ti": [1.95, 5.8], "H": [0.981, 1.0]}, "framework's_bonds": {"ideal": 90, "lost": 0, "new": 0}, "largest_shift_from_an_ideal_site_A": 0.83, "HSE06_gap_eV": 3.5}, "anatase": {"space_group": "P-4", "a_b_c_A": [3.773, 3.773, 9.562], "volume_per_formula_unit_A3": 34.03, "mean_bond_A_and_coordination": {"Ti": [1.943, 5.9], "H": [0.993, 1.0]}, "framework's_bonds": {"ideal": 90, "lost": 0, "new": 0}, "largest_shift_from_an_ideal_site_A": 0.79, "HSE06_gap_eV": 3.63}}, "run_times": ["a search with the learned potential PET-MAD, 2 runs (51 atoms): 475 to 595 s each on 16 vCPUs (Intel Xeon).", "a search with the learned potential PET-MAD, 2 runs (51 atoms): 894 to 1,078 s each on 32 vCPUs (Intel Xeon).", "PBEsol relaxation in VASP, 21 runs (51 atoms): 209 to 1,316 s each on 32 vCPUs (AMD EPYC, Intel Xeon).", "PBEsol forces on displaced atoms in VASP, 51 runs (51 atoms): 850 to 3,453 s each on 32 vCPUs (AMD EPYC, Intel Xeon).", "r²SCAN+rVV10 relaxation in VASP, 6 runs (51 atoms): 802 to 2,171 s each on 32 vCPUs (AMD EPYC, Intel Xeon).", "PBEsol permittivity and Born charges by perturbation theory in VASP, 5 runs (51 atoms): 2,626 to 4,666 s each on 32 vCPUs (AMD EPYC, Intel Xeon).", "r²SCAN+rVV10 forces on displaced atoms in VASP, 21 runs (51 atoms): 888 to 2,918 s each on 32 vCPUs (AMD EPYC, Intel Xeon).", "r²SCAN+rVV10 relaxation under constant forces in VASP, 6 runs (51 atoms): 2,444 to 3,982 s each on 32 vCPUs (AMD EPYC, Intel Xeon).", "PBEsol relaxation under constant forces in VASP, 6 runs (51 atoms): 294 to 1,268 s each on 32 vCPUs (AMD EPYC, Intel Xeon).", "LDA relaxation in VASP, 3 runs (51 atoms): 434 to 1,057 s each on 32 vCPUs (AMD EPYC, Intel Xeon).", "LDA forces on displaced atoms in VASP, 12 runs (51 atoms): 219 to 2,600 s each on 32 vCPUs (AMD EPYC, Intel Xeon).", "LDA permittivity and Born charges by perturbation theory in VASP, 2 runs (51 atoms): 2,987 to 3,649 s each on 32 vCPUs (AMD EPYC, Intel Xeon).", "LDA relaxation under constant forces in VASP, 3 runs (51 atoms): 738 to 907 s each on 32 vCPUs (AMD EPYC, Intel Xeon).", "r²SCAN+rVV10 levels on a fine mesh in VASP (51 atoms): 1,200 s on 32 vCPUs (AMD EPYC).", "PBEsol levels on a fine mesh in VASP, 3 runs (51 atoms): 553 to 870 s each on 32 vCPUs (AMD EPYC, Intel Xeon).", "LDA levels on a fine mesh in VASP (51 atoms): 1,478 s on 32 vCPUs (Intel Xeon).", "HSE06 single point in VASP, 2 runs (51 atoms): 1,712 to 2,875 s each on 32 vCPUs (AMD EPYC, Intel Xeon).", "dielectric-dependent hybrid single point in VASP (51 atoms): 1,721 s on 32 vCPUs (AMD EPYC)."]}